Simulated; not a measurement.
{"formula": "Y2NbMnSi2", "space_group": "P-4m2", "property": "magnetocrystalline anisotropy and orbital moments", "method": {"name": "r²SCAN with spin–orbit coupling, in the projected form, by second variation, summed by tetrahedra", "program": "dft", "known_error": "On 20 ferromagnetic metals in our tests, given their measured structures and orders, it had the measured easy direction for 16 and the anisotropy constant within a factor of two for 10, but another order can reverse its sign. r²SCAN has no unique form for spins that can tilt. On 60 random magnets with small cells, in the DFT code but with smearing, older PAW data and coarser k-meshes, the spin–orbit part in its multicollinear form, which we trust less, differed from the projected form's by a median of 21%, and had the other sign for 6. In the projected form, second variation came within 10% of self-consistent runs for 56 of the 58 of those that had both."}, "notes": ["The anisotropy field is 2K/M, the magnetic hardness is √(K/μ₀M²), and the bound on the energy product is for a coercivity as large as that field.", "The anisotropy is for 0 K, and includes the dipolar energy. We haven't tested the orbital moments against measurements.", "The remaining notes are on the crystal's structure and ground state.", "r²SCAN can give a metal moments that are too large, or that the real one lacks, and can choose the wrong order."], "values": {"anisotropy_constant_MJ_per_m3": 0.23, "anisotropy_energy_meV_per_magnetic_atom": 0.17, "easy_axis": "c", "direction_is_clear_of_the_k_point_error": true, "anisotropy_field_T": 1.8, "magnetic_hardness_parameter": 1.66, "bound_on_the_energy_product_kJ_per_m3": 21, "spin_magnetisation_T": 0.32, "orbital_moments_μB": {"spins along c": {"Y": -0.005, "Nb": -0.018, "Mn": 0.015}, "spins along a": {"Y": -0.004, "Nb": -0.005, "Mn": 0.006}}}, "structure": {"cell": {"a": 3.992, "c": 7.547}, "sites": [["Y", "2g", 0, 0.5, 0.3462], ["Nb", "1a", 0, 0, 0], ["Mn", "1b", 0.5, 0.5, 0], ["Si", "2g", 0, 0.5, 0.7699]], "relaxed_in": "r²SCAN", "starting_structure": "a calculated one from the Open Quantum Materials Database"}, "ground_state": {"method": "r²SCAN", "program": "dft", "energy_above_hull_meV_per_atom": 58, "magnetic_order": "ferromagnetic"}, "notes_on_the_results": {"notes": ["Spin–orbit coupling is added to the collinear state by second variation. In r²SCAN the spin moments within atomic spheres are Y 0.11, Nb −0.42, Mn 3.37, Si −0.06 μB. The magnetic atoms are taken to be those of Mn.", "The easy axis is c. Spins at right angles to it, along a, cost 0.172 meV per magnetic atom more, so K = 0.229 MJ/m³, to within about 0.036 from the k-points and how they are summed.", "In meV per magnetic atom, the energy along a less that along c is made of +0.155 from spin–orbit coupling in second variation with smearing, +0.012 from removing the smearing and +0.004 from the dipolar fields between the atoms (without a sample's shape). Half the change in each element's spin–orbit energy is Y +0.063, Nb +0.032, Mn +0.063, Si +0.005. That splits what two elements cause together equally between them, and would add up to the first part if second order were exact.", "Orbital moments are means over a site's atoms, projected on orthogonalised (Löwdin) atomic orbitals, in second variation, and positive where parallel to the atom's spin.", "The dipolar part is summed over the spin density of the run without spin–orbit coupling. It leaves out each atom's field on itself, taking an atom to be all the points that lie nearest to it. With touching spheres as the atoms, it would be +0.007 meV per magnetic atom, in place of +0.004.", "In its projected form, r²SCAN sees the spin density only along the direction that is being tested, so a tilt of the spins away from that direction has no exchange field.", "The finest k-mesh has 3,456 points. The directions' energies are summed on it by tetrahedra, which have no smearing but converge more slowly with the k-mesh. The density, the spin and orbital moments and the elements' shares have a Gaussian smearing of 0.1 eV. The PAW data and the cutoff, of 528 eV, are the defaults of the DFT code."]}, "run_times": {"this_property": ["r²SCAN single point (6 atoms, 432 k-points, spin-polarised): 30 s on 4 vCPUs (Intel Xeon).", "NumPy and SciPy, dipolar sum over the spin density: 4 s on 4 vCPUs (Intel Xeon).", "r²SCAN single point with force-theorem magnetic anisotropy, continued from the converged state (6 atoms, 432 k-points, 3,456-point k-mesh for the non-self-consistent bands, spin-polarised): 2.8 min on 4 vCPUs (Intel Xeon).", "Together these used 14 vCPU-minutes."]}}